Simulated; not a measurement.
{"formula": "NiMn3Sn2(PO4)6", "space_group": "P1", "property": "effective masses", "method": {"name": "r²SCAN+U without spin–orbit coupling or phonons, as the bare bands' conductivity masses, averaged over each edge's carriers at 300 K", "program": "The DFT code and BoltzTraP2 26.3.1"}, "notes": ["A carrier's mass is the harmonic mean over directions.", "The distance to the next band is the least at one k-point, among the states within 0.1 eV of the edge.", "The moments are held in their order, which a real crystal may have lost at 300 K. Another order, even of nearly the same energy, can halve or double a heavy mass.", "Values are capped at 50 mₑ. A heavier mass is only rough, and the interpolation's noise can make it far too light.", "These masses can depend strongly on the U, and with the same U two codes differed by a quarter in one of our tests. Real carriers in such a crystal may hop as small polarons, which are left out.", "The remaining notes are on the crystal's structure and ground state.", "In our tests on oxides, the gap in r²SCAN with a U missed measured ones by 0.5 eV on average, and was about as often too wide as too narrow.", "r²SCAN+U can choose the wrong magnetic order, or give one to a crystal that really has none.", "With a U, an order of the d orbitals can distort a crystal far more than it really does."], "caution": "Some of these results are doubtful; see the notes after them.", "values": {"electron_mass_mₑ": 22, "electron_masses_by_direction_mₑ": {"at 8° from [01−1]": 13, "at 8° from a": 16, "at 2° from [1−1−1]": "over 50"}, "electron_density_of_states_mass_mₑ": 12, "effective_density_of_conduction_states_at_300_K_per_cm3": 9.9e+20, "distance_to_the_next_conduction_band_of_its_spin_eV": 0.21, "hole_mass_mₑ": 19, "hole_masses_by_direction_mₑ": {"along [01−1]": 8.6, "along a": 32, "at 3° from [1−1−1]": "over 50"}, "hole_density_of_states_mass_mₑ": 9.8, "effective_density_of_valence_states_at_300_K_per_cm3": 7.7e+20, "distance_to_the_next_valence_band_of_its_spin_eV": 0.06}, "structure": {"cell": {"a": 8.301, "b": 8.436, "c": 8.547, "alpha": 61.14, "beta": 62.31, "gamma": 62.08}, "sites": [["Ni", "1a", 0, 0, 0], ["Mn", "1a", 0.3121, 0.2892, 0.2994], ["Mn", "1a", 0.5038, 0.4938, 0.4952], ["Mn", "1a", 0.7977, 0.793, 0.7981], ["Sn", "1a", 0.1506, 0.1449, 0.1477], ["Sn", "1a", 0.6505, 0.6431, 0.6471], ["P", "1a", 0.1026, 0.6904, 0.3919], ["P", "1a", 0.1946, 0.6031, 0.8989], ["P", "1a", 0.399, 0.0907, 0.7008], ["P", "1a", 0.6011, 0.8896, 0.1983], ["P", "1a", 0.7059, 0.3923, 0.0878], ["P", "1a", 0.8995, 0.1907, 0.5991], ["O", "1a", 0.0444, 0.2077, 0.3971], ["O", "1a", 0.0478, 0.6488, 0.812], ["O", "1a", 0.088, 0.8965, 0.2451], ["O", "1a", 0.1378, 0.5454, 0.319], ["O", "1a", 0.1558, 0.751, 0.9698], ["O", "1a", 0.2066, 0.3968, 0.0465], ["O", "1a", 0.2553, 0.0741, 0.9023], ["O", "1a", 0.2568, 0.6423, 0.4715], ["O", "1a", 0.33, 0.1074, 0.559], ["O", "1a", 0.3956, 0.042, 0.2162], ["O", "1a", 0.4021, 0.5801, 0.7508], ["O", "1a", 0.4696, 0.2529, 0.6446], ["O", "1a", 0.5617, 0.3254, 0.0999], ["O", "1a", 0.5641, 0.889, 0.7207], ["O", "1a", 0.5763, 0.7295, 0.4046], ["O", "1a", 0.6396, 0.8151, 0.0534], ["O", "1a", 0.6581, 0.457, 0.2435], ["O", "1a", 0.7308, 0.5553, 0.8855], ["O", "1a", 0.7357, 0.3954, 0.5767], ["O", "1a", 0.7507, 0.9566, 0.1747], ["O", "1a", 0.8218, 0.0366, 0.6483], ["O", "1a", 0.8976, 0.7103, 0.5422], ["O", "1a", 0.9112, 0.2413, 0.071], ["O", "1a", 0.9656, 0.1669, 0.7463]], "relaxed_in": "r²SCAN+U (U = 2.4 eV on Ni and 1.7 eV on Mn)", "starting_structure": "a calculated one from the Alexandria database"}, "ground_state": {"method": "r²SCAN+U", "program": "dft", "energy_above_hull_meV_per_atom": 109, "magnetic_order": "antiferromagnetic"}, "notes_on_the_results": {"notes": ["Electrons: 13.2 mₑ at 8° from [01−1], 16.2 at 8° from a and 6400 at 2° from [1−1−1], with a harmonic mean of 21.8. Their density-of-states mass, with all bands and valleys, is 11.6 mₑ. At the edge's own wavevector, the next band of its spin lies 0.26 eV higher. Among the states within 0.1 eV of the edge, that vertical distance falls to about 0.21 eV.", "Holes: 8.58 mₑ along [01−1], 32.0 along a and 74 at 3° from [1−1−1], with a harmonic mean of 18.6. Their density-of-states mass, with all bands and valleys, is 9.78 mₑ. At the edge's own wavevector, the next band of its spin lies 0.17 eV lower. Among the states within 0.1 eV of the edge, that vertical distance falls to about 0.06 eV.", "The gap of these bands, 0.38 eV, is well under HSE06's, 1.52, but HSE06 can overstate the gaps of such compounds, so either may be the nearer.", "The real crystal may be a metal, without these band edges.", "The magnetic cell is twice as large as the crystal's primitive cell. That folds the bands, so the next band can be the same one, brought from another wavevector.", "The remaining notes are on the crystal's structure and ground state.", "The crystal's relaxation began in space group R3 with 36 atoms in the primitive cell, and didn't keep that symmetry."], "on_the_method": {"known_error": "We have no test on magnets or on bands as narrow as its electrons' and holes', whose masses depend strongly on the functional and the U, and whose real carriers often hop as small polarons."}}, "run_times": {"this_property": ["r²SCAN+U single point with band energies, 7 runs (72 atoms, 72 k-points, spin-polarised): from 3.9 min (bands at 36 k-points) to 20 min (bands at 160 k-points) on 16 vCPUs (AMD EPYC), summing to 73 min.", "BoltzTraP2, band interpolation and Boltzmann transport (72 atoms, 8 bands, 259 irreducible k-points): 2 s on 4 vCPUs (AMD EPYC).", "Together these used 20 vCPU-hours."]}}